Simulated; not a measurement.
{"formula": "K6Fe3Br14", "space_group": "P1", "property": "magnetic ground state among collinear orders", "method": {"name": "r²SCAN+U+rVV10 (U = 2.5 eV on Fe)", "program": "dft", "known_error": "On oxides and halides with a U in our tests, it told rightly whether a magnet has a net moment or is an antiferromagnet in 158 of 184, missed measured ordered moments by 0.3 μB on average, and gave an order to 10 of 11 that really have none. Its competing phases and elements may have used any of our builds. Put on one zero, their energies agreed within 0.13 meV per atom in nine of ten, but about one magnetic run in fifty ended in another state."}, "notes": ["The moments are spins alone, and a site's is that within a sphere whose radius is about 0.4 of its atom's shortest bond.", "A label such as Fe3 counts that element's sites, in the structure's order.", "The crystal's structure is within 0.1 Å of space group P3.", "In our tests on five chlorides and bromides, the gap in r²SCAN with a U was up to 1.5 eV too narrow.", "With a U, an order of the d orbitals can distort a crystal far more than it really does."], "caution": "Some of these results are doubtful; see the notes after them.", "values": {"magnetic_order": "ferrimagnetic", "kind_of_order_is_decided_in_this_method": false, "net_moment_μB_per_formula_unit": 6.0, "magnetisation_T": 0.095, "site_moments_μB": {"Fe3": -3.55, "Fe1": 3.89, "Fe2": 4.04, "Br14": 0.11, "Br6": 0.14, "Br5": 0.14, "Br7": 0.14, "Br9": 0.1, "Br8": 0.1, "Br10": 0.1, "Br1": 0.1, "Br2": 0.1, "Br3": 0.1}, "list_of_orders": [{"order": "the ground state's order (spins opposed in none of the Fe3–Fe3 pairs at 6.59 Å, none of the Fe1–Fe2 pairs at 6.60 Å, none at 6.62 Å and all of the Fe2–Fe3 pairs at 6.95 Å)", "energy_meV_per_magnetic_atom": -1.1}, {"order": "spins opposed in none of the Fe3–Fe3 pairs at 6.59 Å, all of the Fe1–Fe2 pairs at 6.60 Å, all at 6.62 Å and none of the Fe2–Fe3 pairs at 6.95 Å", "energy_meV_per_magnetic_atom": -1.1}, {"order": "spins opposed in none of the Fe3–Fe3 pairs at 6.59 Å, all of the Fe1–Fe2 pairs at 6.60 Å, half at 6.62 Å and all of the Fe2–Fe3 pairs at 6.95 Å", "energy_meV_per_magnetic_atom": -0.9}, {"order": "spins opposed in all of the Fe3–Fe3 pairs at 6.59 Å, none of the Fe1–Fe2 pairs at 6.60 Å, none at 6.62 Å and none of the Fe2–Fe3 pairs at 6.95 Å", "energy_meV_per_magnetic_atom": -0.9}, {"order": "parallel spins", "energy_meV_per_magnetic_atom": 0}]}, "structure": {"cell": {"a": 6.586, "b": 11.348, "c": 11.359, "alpha": 119.87, "beta": 90.1, "gamma": 90.17}, "sites": [["K", "1a", 0, 0, 0], ["K", "1a", 0.0001, 0.0752, 0.5984], ["K", "1a", 0.0149, 0.6, 0.5239], ["K", "1a", 0.5418, 0.3633, 0.1518], ["K", "1a", 0.5418, 0.4453, 0.7347], ["K", "1a", 0.5419, 0.8636, 0.2363], ["Fe", "1a", 0.1079, 0.5582, 0.0402], ["Fe", "1a", 0.2337, 0.2236, 0.3735], ["Fe", "1a", 0.5887, 0.8915, 0.707], ["Br", "1a", 0.0127, 0.0067, 0.2884], ["Br", "1a", 0.0149, 0.3099, 0.2424], ["Br", "1a", 0.0154, 0.3559, 0.59], ["Br", "1a", 0.2182, 0.897, 0.7111], ["Br", "1a", 0.2278, 0.335, 0.9066], ["Br", "1a", 0.2311, 0.6464, 0.2632], ["Br", "1a", 0.232, 0.6924, 0.9512], ["Br", "1a", 0.452, 0.0913, 0.1579], ["Br", "1a", 0.4521, 0.1397, 0.5066], ["Br", "1a", 0.4568, 0.438, 0.4564], ["Br", "1a", 0.7103, 0.1282, 0.8496], ["Br", "1a", 0.715, 0.7946, 0.4717], ["Br", "1a", 0.7166, 0.7459, 0.7957], ["Br", "1a", 0.7478, 0.559, 0.0407]], "relaxed_in": "r²SCAN+U+rVV10 (U = 2.5 eV on Fe)", "starting_structure": "a calculated one from the Alexandria database"}, "ground_state": {"method": "r²SCAN+U+rVV10", "program": "dft", "energy_above_hull_meV_per_atom": 7}, "notes_on_the_results": {"notes": ["By their coarse meshes of k-points, the list's energies can be several meV off.", "The crystal's relaxation began in space group P3 with 23 atoms in the primitive cell, and didn't keep that symmetry.", "The magnetic order is undecided, since the lowest states are too close to rank with confidence. One of them has a net moment of 4.0 μB per formula unit, and the values are for another. Spins are parallel out to 6.62 Å, and opposed in all of the Fe2–Fe3 pairs at 6.95 Å and in all at 6.97 Å.", "This is the lowest state found from 33 collinear starts. The list's distances and energies, per Fe, are from rougher runs with fewer k-points, on the structure relaxed from parallel spins. With the full k-points, and relaxed only where that promised a gain, this state lies 1.1 meV per Fe below parallel spins. Relaxing this order promised next to no gain, so its structure is the one to which the parallel start relaxed. In the rougher runs, an opposed order at −0.9 meV per Fe has a gap in r²SCAN+U+rVV10 that is 0.08 eV wider than parallel spins'. The list leaves out further states, from −0.9 up.", "The electrons with a U may settle in several states, and this is the lowest that a search found in this cell. The orbitals with a U have less symmetry than the starting structure, and the atoms were free to follow. A run that starts from free atoms' orbitals, with high parallel spins, ends instead in a metal. That lies 20 meV per atom above the lowest state that a search of the orbitals finds, with both on a starting guess that a learned potential had relaxed and DFT hadn't."]}}